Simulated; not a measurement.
{"material": "amorphous Sr₀.₈Si₀.₂O₁.₂ on 4H-SiC", "family": "amorphous insulators on GaN and silicon carbide", "design": {"channel": "4H-SiC", "host": "Sr", "guest": "Si", "share": 0.2, "nitrogen": 0}, "what": "one periodic stack of amorphous Sr₀.₈Si₀.₂O₁.₂ and 4H-SiC(0001), with two interfaces", "formula": "Sr36C120H24O66Si129", "method": "Quenched from the melt with the learned potential PET-MAD, and partly relaxed in r²SCAN with the channel's inner planes held. The barriers use this stack's line-up, HSE06 edges for the channel, and dielectric-dependent PBE0 edges for the vibrating glass. The channel is two mirrored halves, whose backs are capped with hydrogen and face each other across a gap.", "check_against_measurements": {"summary": "Barriers for holes were compared with 18 photoemission values from three groups, mostly of simple oxides on GaN. A change of insulator within one group's values was 0.63 eV off, against 1.03 eV for predicting no change, but among the metal oxides alone it was hardly better than predicting no change. Barriers for electrons failed the same check (1.6 eV off, no better than no change), and oxynitrides, the interface's own dipole and the other properties are unchecked.", "properties": {"barrier for holes": {"bar": "missed, with an error in a change of 0.63 eV, where 0.5 was allowed and predicting no change gives 1.03", "least_change_taken_as_resolved": "0.65 eV"}}, "failed": {"barrier for electrons": "an error in a change of 1.63 eV, against a bar of 0.50 and 1.60 for predicting no change"}}, "known_limit": "Against 12 measured cases on GaN and SiC, ten of this method's conduction edges were within about 0.8 eV, as often high as low. MgO's was about 3 eV too low, and that of an oxide of Al and Ti 1.5 eV too high. So a change in the barrier for electrons between insulators was no better than predicting none.", "caveats": ["By our own rule, a cell is partly crystallised if its cations' strongest Bragg peak is over half a perfect crystal's. Glassy ones have 0.15 to 0.4 of it, and some lie between.", "The hybrid's gaps of these glasses can miss those of real films by about 2 eV either way. Silica's is 9.9 eV against a measured 8.9 (Afanas'ev and Stesmans, 2000), and MgO's barriers on GaN are 2.3 eV for holes and 0.1 for electrons, against a measured 1.2 and 2.8 (Supardan and colleagues, 2019)."], "quench_ps": 13.8, "partly_crystallised": false, "strongest_bragg_peak_of_the_cations": 0.351, "barriers_ev": {"electrons": -0.603, "holes": 2.554}, "r2scan_gap_at_one_k_point_ev": 0.792, "largest_force_left_ev_angstrom": 0.104, "structure_from_learned_potential": {"lattice_angstrom": [[9.228, 5.328, 0.0], [-9.228, 5.328, 0.0], [0.0, 0.0, 49.044]], "sites_fractional": [["Si", 0.9987, 0.5013, 0.5556], ["Si", 0.1681, 0.8327, 0.5551], ["Si", 0.0072, 0.0009, 0.5609], ["Si", 0.1693, 0.3297, 0.5595], ["Si", 0.3257, 0.6592, 0.5601], ["Si", 0.3373, 0.1663, 0.5602], ["Si", 0.5007, 0.5037, 0.5597], ["Si", 0.6685, 0.834, 0.5607], ["Si", 0.4985, 0.9957, 0.5619], ["Si", 0.6682, 0.3418, 0.5597], ["Si", 0.8382, 0.6706, 0.5563], ["Si", 0.8347, 0.1706, 0.5623], ["C", 0.1666, 0.6655, 0.5442], ["C", 0.3367, 0.9999, 0.5464], ["C", 0.1702, 0.1652, 0.5463], ["C", 0.3329, 0.4987, 0.5462], ["C", 0.4981, 0.8301, 0.5478], ["C", 0.5001, 0.3356, 0.5465], ["C", 0.6694, 0.6688, 0.5465], ["C", 0.8368, 0.0034, 0.5482], ["C", 0.6659, 0.1677, 0.5486], ["C", 0.8332, 0.5018, 0.5443], ["C", 0.0026, 0.8361, 0.5445], ["C", 0.0008, 0.3332, 0.547], ["Si", 0.1672, 0.6663, 0.5065], ["Si", 0.3348, 0.0007, 0.5076], ["Si", 0.1674, 0.1664, 0.508], ["Si", 0.3333, 0.4997, 0.5078], ["Si", 0.4997, 0.833, 0.5086], ["Si", 0.4995, 0.3336, 0.508], ["Si", 0.6667, 0.6671, 0.5077], ["Si", 0.834, 0.0011, 0.5088], ["Si", 0.6662, 0.1662, 0.5088], ["Si", 0.8326, 0.4999, 0.5066], ["Si", 0.0002, 0.8344, 0.5067], ["Si", 0.9998, 0.3323, 0.5078], ["C", 0.1667, 0.5, 0.4947], ["C", 0.3333, 0.8333, 0.4947], ["C", 0.1667, 1.0, 0.4947], ["C", 0.3333, 0.3333, 0.4947], ["C", 0.5, 0.6667, 0.4947], ["C", 0.5, 0.1667, 0.4947], ["C", 0.6667, 0.5, 0.4947], ["C", 0.8333, 0.8333, 0.4947], ["C", 0.6667, 1.0, 0.4947], ["C", 0.8333, 0.3333, 0.4947], ["C", 0.0, 0.6667, 0.4947], ["C", 0.0, 0.1667, 0.4947], ["Si", 0.1667, 0.5, 0.4561], ["Si", 0.3333, 0.8333, 0.4561], ["Si", 0.1667, 1.0, 0.4561], ["Si", 0.3333, 0.3333, 0.4561], ["Si", 0.5, 0.6667, 0.4561], ["Si", 0.5, 0.1667, 0.4561], ["Si", 0.6667, 0.5, 0.4561], ["Si", 0.8333, 0.8333, 0.4561], ["Si", 0.6667, 1.0, 0.4561], ["Si", 0.8333, 0.3333, 0.4561], ["Si", 0.0, 0.6667, 0.4561], ["Si", 0.0, 0.1667, 0.4561], ["C", 0.1667, 0.6667, 0.4432], ["C", 0.3333, 0.0, 0.4432], ["C", 0.1667, 0.1667, 0.4432], ["C", 0.3333, 0.5, 0.4432], ["C", 0.5, 0.8333, 0.4432], ["C", 0.5, 0.3333, 0.4432], ["C", 0.6667, 0.6667, 0.4432], ["C", 0.8333, 0.0, 0.4432], ["C", 0.6667, 0.1667, 0.4432], ["C", 0.8333, 0.5, 0.4432], ["C", 0.0, 0.8333, 0.4432], ["C", 0.0, 0.3333, 0.4432], ["Si", 0.1667, 0.6667, 0.4047], ["Si", 0.3333, 0.0, 0.4047], ["Si", 0.1667, 0.1667, 0.4047], ["Si", 0.3333, 0.5, 0.4047], ["Si", 0.5, 0.8333, 0.4047], ["Si", 0.5, 0.3333, 0.4047], ["Si", 0.6667, 0.6667, 0.4047], ["Si", 0.8333, 0.0, 0.4047], ["Si", 0.6667, 0.1667, 0.4047], ["Si", 0.8333, 0.5, 0.4047], ["Si", 0.0, 0.8333, 0.4047], ["Si", 0.0, 0.3333, 0.4047], ["C", 1.0, 0.5, 0.392], ["C", 0.1667, 0.8333, 0.392], ["C", 0.0, 0.0, 0.392], ["C", 0.1667, 0.3333, 0.392], ["C", 0.3333, 0.6667, 0.392], ["C", 0.3333, 0.1667, 0.392], ["C", 0.5, 0.5, 0.392], ["C", 0.6667, 0.8333, 0.392], ["C", 0.5, 1.0, 0.392], ["C", 0.6667, 0.3333, 0.392], ["C", 0.8333, 0.6667, 0.392], ["C", 0.8333, 0.1667, 0.392], ["Si", 1.0, 0.5, 0.3534], ["Si", 0.1667, 0.8333, 0.3534], ["Si", 0.0, 0.0, 0.3534], ["Si", 0.1667, 0.3333, 0.3534], ["Si", 0.3333, 0.6667, 0.3534], ["Si", 0.3333, 0.1667, 0.3534], ["Si", 0.5, 0.5, 0.3534], ["Si", 0.6667, 0.8333, 0.3534], ["Si", 0.5, 1.0, 0.3534], ["Si", 0.6667, 0.3333, 0.3534], ["Si", 0.8333, 0.6667, 0.3534], ["Si", 0.8333, 0.1667, 0.3534], ["C", 0.1667, 0.6667, 0.3406], ["C", 0.3333, 0.0, 0.3406], ["C", 0.1667, 0.1667, 0.3406], ["C", 0.3333, 0.5, 0.3406], ["C", 0.5, 0.8333, 0.3406], ["C", 0.5, 0.3333, 0.3406], ["C", 0.6667, 0.6667, 0.3406], ["C", 0.8333, 0.0, 0.3406], ["C", 0.6667, 0.1667, 0.3406], ["C", 0.8333, 0.5, 0.3406], ["C", 0.0, 0.8333, 0.3406], ["C", 0.0, 0.3333, 0.3406], ["H", 0.1667, 0.6667, 0.3187], ["H", 0.3333, 0.0, 0.3187], ["H", 0.1667, 0.1667, 0.3187], ["H", 0.3333, 0.5, 0.3187], ["H", 0.5, 0.8333, 0.3187], ["H", 0.5, 0.3333, 0.3187], ["H", 0.6667, 0.6667, 0.3187], ["H", 0.8333, 0.0, 0.3187], ["H", 0.6667, 0.1667, 0.3187], ["H", 0.8333, 0.5, 0.3187], ["H", 0.0, 0.8333, 0.3187], ["H", 0.0, 0.3333, 0.3187], ["Si", 0.9959, 0.5019, 0.0008], ["Si", 0.165, 0.8332, 0.01], ["Si", 0.0099, 0.0019, 0.9989], ["Si", 0.1681, 0.3341, 0.9978], ["Si", 0.3365, 0.6702, 0.9985], ["Si", 0.3361, 0.1679, 0.999], ["Si", 0.4999, 0.5064, 0.9971], ["Si", 0.6769, 0.8423, 0.9986], ["Si", 0.5028, 0.998, 0.999], ["Si", 0.667, 0.3373, 0.0012], ["Si", 0.8311, 0.6688, 0.002], ["Si", 0.8351, 0.1716, 0.9982], ["C", 0.1662, 0.6656, 0.0129], ["C", 0.3345, 0.9996, 0.0131], ["C", 0.1713, 0.1697, 0.0124], ["C", 0.333, 0.5022, 0.0118], ["C", 0.5038, 0.8346, 0.0124], ["C", 0.5004, 0.3373, 0.0119], ["C", 0.6666, 0.6701, 0.0125], ["C", 0.8423, 0.0074, 0.0121], ["C", 0.666, 0.1684, 0.0122], ["C", 0.8329, 0.5023, 0.0143], ["C", 0.998, 0.8327, 0.0145], ["C", 0.0017, 0.338, 0.0118], ["Si", 0.1668, 0.665, 0.0523], ["Si", 0.3347, 0.0011, 0.0522], ["Si", 0.1674, 0.1682, 0.0507], ["Si", 0.3338, 0.5003, 0.0503], ["Si", 0.5015, 0.8333, 0.0507], ["Si", 0.4996, 0.3347, 0.0507], ["Si", 0.6655, 0.6669, 0.0509], ["Si", 0.8351, 0.0019, 0.0505], ["Si", 0.6668, 0.1665, 0.0509], ["Si", 0.8327, 0.4996, 0.0521], ["Si", 0.9985, 0.8336, 0.0528], ["Si", 0.0002, 0.3335, 0.0507], ["C", 0.1667, 0.5, 0.0641], ["C", 0.3333, 0.8333, 0.0641], ["C", 0.1667, 1.0, 0.0641], ["C", 0.3333, 0.3333, 0.0641], ["C", 0.5, 0.6667, 0.0641], ["C", 0.5, 0.1667, 0.0641], ["C", 0.6667, 0.5, 0.0641], ["C", 0.8333, 0.8333, 0.0641], ["C", 0.6667, 1.0, 0.0641], ["C", 0.8333, 0.3333, 0.0641], ["C", 0.0, 0.6667, 0.0641], ["C", 0.0, 0.1667, 0.0641], ["Si", 0.1667, 0.5, 0.1027], ["Si", 0.3333, 0.8333, 0.1027], ["Si", 0.1667, 1.0, 0.1027], ["Si", 0.3333, 0.3333, 0.1027], ["Si", 0.5, 0.6667, 0.1027], ["Si", 0.5, 0.1667, 0.1027], ["Si", 0.6667, 0.5, 0.1027], ["Si", 0.8333, 0.8333, 0.1027], ["Si", 0.6667, 1.0, 0.1027], ["Si", 0.8333, 0.3333, 0.1027], ["Si", 0.0, 0.6667, 0.1027], ["Si", 0.0, 0.1667, 0.1027], ["C", 0.1667, 0.6667, 0.1155], ["C", 0.3333, 0.0, 0.1155], ["C", 0.1667, 0.1667, 0.1155], ["C", 0.3333, 0.5, 0.1155], ["C", 0.5, 0.8333, 0.1155], ["C", 0.5, 0.3333, 0.1155], ["C", 0.6667, 0.6667, 0.1155], ["C", 0.8333, 0.0, 0.1155], ["C", 0.6667, 0.1667, 0.1155], ["C", 0.8333, 0.5, 0.1155], ["C", 0.0, 0.8333, 0.1155], ["C", 0.0, 0.3333, 0.1155], ["Si", 0.1667, 0.6667, 0.154], ["Si", 0.3333, 0.0, 0.154], ["Si", 0.1667, 0.1667, 0.154], ["Si", 0.3333, 0.5, 0.154], ["Si", 0.5, 0.8333, 0.154], ["Si", 0.5, 0.3333, 0.154], ["Si", 0.6667, 0.6667, 0.154], ["Si", 0.8333, 0.0, 0.154], ["Si", 0.6667, 0.1667, 0.154], ["Si", 0.8333, 0.5, 0.154], ["Si", 0.0, 0.8333, 0.154], ["Si", 0.0, 0.3333, 0.154], ["C", 1.0, 0.5, 0.1667], ["C", 0.1667, 0.8333, 0.1667], ["C", 0.0, 0.0, 0.1667], ["C", 0.1667, 0.3333, 0.1667], ["C", 0.3333, 0.6667, 0.1667], ["C", 0.3333, 0.1667, 0.1667], ["C", 0.5, 0.5, 0.1667], ["C", 0.6667, 0.8333, 0.1667], ["C", 0.5, 1.0, 0.1667], ["C", 0.6667, 0.3333, 0.1667], ["C", 0.8333, 0.6667, 0.1667], ["C", 0.8333, 0.1667, 0.1667], ["Si", 1.0, 0.5, 0.2054], ["Si", 0.1667, 0.8333, 0.2054], ["Si", 0.0, 0.0, 0.2054], ["Si", 0.1667, 0.3333, 0.2054], ["Si", 0.3333, 0.6667, 0.2054], ["Si", 0.3333, 0.1667, 0.2054], ["Si", 0.5, 0.5, 0.2054], ["Si", 0.6667, 0.8333, 0.2054], ["Si", 0.5, 1.0, 0.2054], ["Si", 0.6667, 0.3333, 0.2054], ["Si", 0.8333, 0.6667, 0.2054], ["Si", 0.8333, 0.1667, 0.2054], ["C", 0.1667, 0.6667, 0.2182], ["C", 0.3333, 0.0, 0.2182], ["C", 0.1667, 0.1667, 0.2182], ["C", 0.3333, 0.5, 0.2182], ["C", 0.5, 0.8333, 0.2182], ["C", 0.5, 0.3333, 0.2182], ["C", 0.6667, 0.6667, 0.2182], ["C", 0.8333, 0.0, 0.2182], ["C", 0.6667, 0.1667, 0.2182], ["C", 0.8333, 0.5, 0.2182], ["C", 0.0, 0.8333, 0.2182], ["C", 0.0, 0.3333, 0.2182], ["H", 0.1667, 0.6667, 0.24], ["H", 0.3333, 0.0, 0.24], ["H", 0.1667, 0.1667, 0.24], ["H", 0.3333, 0.5, 0.24], ["H", 0.5, 0.8333, 0.24], ["H", 0.5, 0.3333, 0.24], ["H", 0.6667, 0.6667, 0.24], ["H", 0.8333, 0.0, 0.24], ["H", 0.6667, 0.1667, 0.24], ["H", 0.8333, 0.5, 0.24], ["H", 0.0, 0.8333, 0.24], ["H", 0.0, 0.3333, 0.24], ["O", 0.8381, 0.661, 0.9684], ["Sr", 0.228, 0.4654, 0.7452], ["O", 0.8395, 0.1849, 0.5962], ["O", 0.3149, 0.7493, 0.9099], ["Sr", 0.681, 0.4072, 0.692], ["O", 0.6796, 0.0682, 0.7767], ["Sr", 0.4618, 0.6634, 0.8226], ["O", 0.3626, 0.4223, 0.7143], ["O", 0.3977, 0.758, 0.7274], ["O", 0.7438, 0.4434, 0.8692], ["O", 0.9634, 0.6059, 0.8191], ["Sr", 0.962, 0.8314, 0.8175], ["O", 0.353, 0.7935, 0.781], ["O", 0.7692, 0.1043, 0.8561], ["Sr", 0.3446, 0.3036, 0.9339], ["Sr", 0.0216, 0.0912, 0.7486], ["O", 0.8697, 0.6798, 0.5905], ["O", 0.0376, 0.2932, 0.778], ["O", 0.504, 0.5175, 0.5928], ["Sr", 0.6927, 0.5798, 0.6249], ["O", 0.3754, 0.8757, 0.6614], ["O", 0.7014, 0.0036, 0.9087], ["O", 0.5572, 0.3473, 0.6505], ["Si", 0.8286, 0.5187, 0.955], ["O", 0.935, 0.1323, 0.667], ["O", 0.3475, 0.1592, 0.5934], ["Si", 0.8726, 0.1597, 0.6954], ["Sr", 0.06, 0.2808, 0.8671], ["Sr", 0.0082, 0.5971, 0.8683], ["O", 0.1617, 0.3251, 0.9649], ["Sr", 0.8578, 0.8278, 0.6892], ["O", 0.4639, 0.184, 0.7196], ["Sr", 0.1396, 0.663, 0.6778], ["Sr", 0.826, 0.2767, 0.7501], ["O", 0.1629, 0.0464, 0.7127], ["Si", 0.6911, 0.4705, 0.8981], ["Sr", 0.1194, 0.5435, 0.7997], ["O", 0.2992, 0.9316, 0.7409], ["Sr", 0.4717, 0.7611, 0.6245], ["Sr", 0.9067, 0.6701, 0.7446], ["O", 0.3202, 0.6783, 0.9661], ["Sr", 0.5227, 0.4301, 0.7485], ["O", 0.6926, 0.3686, 0.9672], ["Sr", 0.9326, 0.0742, 0.9369], ["Sr", 0.8646, 0.0931, 0.8087], ["O", 0.0346, 0.9805, 0.9675], ["Sr", 0.2738, 0.2863, 0.8077], ["O", 0.4878, 0.9856, 0.5959], ["O", 0.6841, 0.6682, 0.7235], ["O", 0.9777, 0.5208, 0.9665], ["Si", 0.0097, 0.6721, 0.6019], ["O", 0.1693, 0.3184, 0.5925], ["O", 0.0211, 0.9911, 0.5935], ["O", 0.0077, 0.4159, 0.8955], ["Sr", 0.6414, 0.1668, 0.9343], ["Sr", 0.088, 0.4277, 0.6207], ["Si", 0.2943, 0.7785, 0.7498], ["O", 0.2343, 0.471, 0.8345], ["O", 0.4968, 0.5148, 0.9644], ["Sr", 0.6411, 0.827, 0.7548], ["O", 0.3705, 0.0181, 0.9029], ["O", 0.8317, 0.1854, 0.9656], ["O", 0.4299, 0.5285, 0.7816], ["Sr", 0.281, 0.9622, 0.6243], ["O", 0.8714, 0.8922, 0.7778], ["O", 0.92, 0.6335, 0.6966], ["Sr", 0.6448, 0.2031, 0.6217], ["O", 0.697, 0.8571, 0.9663], ["Sr", 0.3559, 0.3375, 0.6212], ["O", 0.5013, 0.9263, 0.8696], ["Sr", 0.5149, 0.9991, 0.6995], ["O", 0.2251, 0.8329, 0.8641], ["O", 0.5557, 0.3234, 0.9085], ["O", 0.6775, 0.7571, 0.6551], ["Sr", 0.5556, 0.1895, 0.8639], ["Si", 0.3467, 0.8708, 0.8869], ["Sr", 0.8555, 0.9967, 0.6218], ["O", 0.028, 0.6759, 0.6342], ["O", 0.8207, 0.5236, 0.9223], ["Si", 0.6728, 0.9733, 0.8766], ["O", 0.9091, 0.7915, 0.8703], ["Si", 0.3017, 0.0869, 0.732], ["O", 0.9919, 0.5224, 0.5895], ["Sr", 0.2012, 0.2709, 0.6835], ["O", 0.7586, 0.2203, 0.6926], ["O", 0.0133, 0.2744, 0.7143], ["Sr", 0.1405, 0.4951, 0.9338], ["Sr", 0.4828, 0.6388, 0.6896], ["O", 0.3476, 0.1508, 0.9668], ["O", 0.4919, 0.9916, 0.9664], ["O", 0.2932, 0.6378, 0.5927], ["Sr", 0.5291, 0.7372, 0.9339], ["O", 0.6567, 0.6047, 0.8938], ["O", 0.7457, 0.4389, 0.7637], ["Sr", 0.1456, 0.013, 0.8738], ["O", 0.6809, 0.3742, 0.5921], ["O", 0.1313, 0.6397, 0.7484], ["Si", 0.7364, 0.7146, 0.867], ["O", 0.4794, 0.2302, 0.822], ["Sr", 0.4611, 0.0658, 0.7866], ["Sr", 0.7075, 0.4606, 0.8135], ["O", 0.6696, 0.829, 0.5938], ["O", 0.7894, 0.0097, 0.7142], ["O", 0.6839, 0.6507, 0.8366], ["O", 0.2878, 0.1553, 0.7612], ["O", 0.1359, 0.1798, 0.9038], ["O", 0.2661, 0.4995, 0.6575], ["Sr", 0.2591, 0.9075, 0.9469], ["O", 0.6689, 0.8222, 0.8698], ["O", 0.1522, 0.8098, 0.5889], ["O", 0.0741, 0.0876, 0.8328]]}, "structure_after_r2scan": {"lattice_angstrom": [[9.228, 5.328, 0.0], [-9.228, 5.328, 0.0], [0.0, 0.0, 49.044]], "sites_fractional": [["Si", 0.9978, 0.5013, 0.5556], ["Si", 0.1657, 0.8308, 0.5552], ["Si", 0.007, 0.9998, 0.5601], ["Si", 0.1699, 0.3286, 0.5589], ["Si", 0.325, 0.6582, 0.5598], ["Si", 0.3357, 0.1636, 0.5599], ["Si", 0.4998, 0.5019, 0.56], ["Si", 0.6681, 0.8332, 0.5603], ["Si", 0.4977, 0.9933, 0.5611], ["Si", 0.667, 0.3393, 0.5594], ["Si", 0.8357, 0.6688, 0.5561], ["Si", 0.8358, 0.1696, 0.5616], ["C", 0.166, 0.665, 0.5443], ["C", 0.335, 0.9975, 0.5464], ["C", 0.1698, 0.1642, 0.5459], ["C", 0.3331, 0.4981, 0.5461], ["C", 0.4978, 0.8286, 0.5475], ["C", 0.4991, 0.3341, 0.5467], ["C", 0.6677, 0.6673, 0.5465], ["C", 0.8364, 0.0022, 0.5479], ["C", 0.6658, 0.1663, 0.5485], ["C", 0.8319, 0.5004, 0.5443], ["C", 0.001, 0.834, 0.5445], ["C", 0.0014, 0.3337, 0.547], ["Si", 0.1671, 0.6662, 0.5066], ["Si", 0.3342, 1.0, 0.5076], ["Si", 0.1675, 0.1662, 0.5077], ["Si", 0.3335, 0.4996, 0.5078], ["Si", 0.4994, 0.8323, 0.5084], ["Si", 0.4992, 0.3334, 0.508], ["Si", 0.6664, 0.6666, 0.5077], ["Si", 0.834, 0.0008, 0.5085], ["Si", 0.6662, 0.1659, 0.5086], ["Si", 0.8324, 0.4997, 0.5066], ["Si", 1.0, 0.8341, 0.5067], ["Si", 1.0, 0.3327, 0.5078], ["C", 0.1667, 0.5, 0.4947], ["C", 0.3333, 0.8333, 0.4947], ["C", 0.1667, 1.0, 0.4947], ["C", 0.3333, 0.3333, 0.4947], ["C", 0.5, 0.6667, 0.4947], ["C", 0.5, 0.1667, 0.4947], ["C", 0.6667, 0.5, 0.4947], ["C", 0.8333, 0.8333, 0.4947], ["C", 0.6667, 1.0, 0.4947], ["C", 0.8333, 0.3333, 0.4947], ["C", 0.0, 0.6667, 0.4947], ["C", 0.0, 0.1667, 0.4947], ["Si", 0.1667, 0.5, 0.4561], ["Si", 0.3333, 0.8333, 0.4561], ["Si", 0.1667, 1.0, 0.4561], ["Si", 0.3333, 0.3333, 0.4561], ["Si", 0.5, 0.6667, 0.4561], ["Si", 0.5, 0.1667, 0.4561], ["Si", 0.6667, 0.5, 0.4561], ["Si", 0.8333, 0.8333, 0.4561], ["Si", 0.6667, 1.0, 0.4561], ["Si", 0.8333, 0.3333, 0.4561], ["Si", 0.0, 0.6667, 0.4561], ["Si", 0.0, 0.1667, 0.4561], ["C", 0.1667, 0.6667, 0.4432], ["C", 0.3333, 0.0, 0.4432], ["C", 0.1667, 0.1667, 0.4432], ["C", 0.3333, 0.5, 0.4432], ["C", 0.5, 0.8333, 0.4432], ["C", 0.5, 0.3333, 0.4432], ["C", 0.6667, 0.6667, 0.4432], ["C", 0.8333, 0.0, 0.4432], ["C", 0.6667, 0.1667, 0.4432], ["C", 0.8333, 0.5, 0.4432], ["C", 0.0, 0.8333, 0.4432], ["C", 0.0, 0.3333, 0.4432], ["Si", 0.1667, 0.6667, 0.4047], ["Si", 0.3333, 0.0, 0.4047], ["Si", 0.1667, 0.1667, 0.4047], ["Si", 0.3333, 0.5, 0.4047], ["Si", 0.5, 0.8333, 0.4047], ["Si", 0.5, 0.3333, 0.4047], ["Si", 0.6667, 0.6667, 0.4047], ["Si", 0.8333, 0.0, 0.4047], ["Si", 0.6667, 0.1667, 0.4047], ["Si", 0.8333, 0.5, 0.4047], ["Si", 0.0, 0.8333, 0.4047], ["Si", 0.0, 0.3333, 0.4047], ["C", 1.0, 0.5, 0.392], ["C", 0.1667, 0.8333, 0.392], ["C", 0.0, 0.0, 0.392], ["C", 0.1667, 0.3333, 0.392], ["C", 0.3333, 0.6667, 0.392], ["C", 0.3333, 0.1667, 0.392], ["C", 0.5, 0.5, 0.392], ["C", 0.6667, 0.8333, 0.392], ["C", 0.5, 1.0, 0.392], ["C", 0.6667, 0.3333, 0.392], ["C", 0.8333, 0.6667, 0.392], ["C", 0.8333, 0.1667, 0.392], ["Si", 1.0, 0.5, 0.3534], ["Si", 0.1667, 0.8333, 0.3534], ["Si", 0.0, 0.0, 0.3534], ["Si", 0.1667, 0.3333, 0.3534], ["Si", 0.3333, 0.6667, 0.3534], ["Si", 0.3333, 0.1667, 0.3534], ["Si", 0.5, 0.5, 0.3534], ["Si", 0.6667, 0.8333, 0.3534], ["Si", 0.5, 1.0, 0.3534], ["Si", 0.6667, 0.3333, 0.3534], ["Si", 0.8333, 0.6667, 0.3534], ["Si", 0.8333, 0.1667, 0.3534], ["C", 0.1667, 0.6667, 0.3406], ["C", 0.3333, 0.0, 0.3406], ["C", 0.1667, 0.1667, 0.3406], ["C", 0.3333, 0.5, 0.3406], ["C", 0.5, 0.8333, 0.3406], ["C", 0.5, 0.3333, 0.3406], ["C", 0.6667, 0.6667, 0.3406], ["C", 0.8333, 0.0, 0.3406], ["C", 0.6667, 0.1667, 0.3406], ["C", 0.8333, 0.5, 0.3406], ["C", 0.0, 0.8333, 0.3406], ["C", 0.0, 0.3333, 0.3406], ["H", 0.1667, 0.6667, 0.3187], ["H", 0.3333, 0.0, 0.3187], ["H", 0.1667, 0.1667, 0.3187], ["H", 0.3333, 0.5, 0.3187], ["H", 0.5, 0.8333, 0.3187], ["H", 0.5, 0.3333, 0.3187], ["H", 0.6667, 0.6667, 0.3187], ["H", 0.8333, 0.0, 0.3187], ["H", 0.6667, 0.1667, 0.3187], ["H", 0.8333, 0.5, 0.3187], ["H", 0.0, 0.8333, 0.3187], ["H", 0.0, 0.3333, 0.3187], ["Si", 0.9933, 0.5013, 0.0006], ["Si", 0.1638, 0.8328, 0.0098], ["Si", 0.0082, 0.0008, 0.9988], ["Si", 0.1665, 0.3328, 0.998], ["Si", 0.3327, 0.6683, 0.9984], ["Si", 0.334, 0.1653, 0.999], ["Si", 0.4968, 0.5034, 0.9969], ["Si", 0.6735, 0.8394, 0.9983], ["Si", 0.5026, 0.9974, 0.9988], ["Si", 0.6646, 0.3353, 0.0012], ["Si", 0.8291, 0.6679, 0.0018], ["Si", 0.8347, 0.1707, 0.9982], ["C", 0.1638, 0.665, 0.0127], ["C", 0.3343, 0.9986, 0.013], ["C", 0.1696, 0.1684, 0.0124], ["C", 0.3314, 0.5014, 0.0117], ["C", 0.5015, 0.8329, 0.012], ["C", 0.4985, 0.3354, 0.0118], ["C", 0.6644, 0.6682, 0.0123], ["C", 0.8395, 0.0052, 0.0117], ["C", 0.6657, 0.1677, 0.012], ["C", 0.8308, 0.5013, 0.014], ["C", 0.9966, 0.8317, 0.0143], ["C", 0.0006, 0.3376, 0.0117], ["Si", 0.1663, 0.665, 0.0523], ["Si", 0.3345, 0.0007, 0.0522], ["Si", 0.1672, 0.1679, 0.0507], ["Si", 0.3338, 0.5002, 0.0503], ["Si", 0.5011, 0.8328, 0.0505], ["Si", 0.4991, 0.3344, 0.0506], ["Si", 0.665, 0.6663, 0.0508], ["Si", 0.8349, 0.0017, 0.0504], ["Si", 0.6666, 0.1662, 0.0508], ["Si", 0.8322, 0.4994, 0.052], ["Si", 0.9982, 0.8332, 0.0528], ["Si", 0.9999, 0.3336, 0.0506], ["C", 0.1667, 0.5, 0.0641], ["C", 0.3333, 0.8333, 0.0641], ["C", 0.1667, 1.0, 0.0641], ["C", 0.3333, 0.3333, 0.0641], ["C", 0.5, 0.6667, 0.0641], ["C", 0.5, 0.1667, 0.0641], ["C", 0.6667, 0.5, 0.0641], ["C", 0.8333, 0.8333, 0.0641], ["C", 0.6667, 1.0, 0.0641], ["C", 0.8333, 0.3333, 0.0641], ["C", 0.0, 0.6667, 0.0641], ["C", 0.0, 0.1667, 0.0641], ["Si", 0.1667, 0.5, 0.1027], ["Si", 0.3333, 0.8333, 0.1027], ["Si", 0.1667, 1.0, 0.1027], ["Si", 0.3333, 0.3333, 0.1027], ["Si", 0.5, 0.6667, 0.1027], ["Si", 0.5, 0.1667, 0.1027], ["Si", 0.6667, 0.5, 0.1027], ["Si", 0.8333, 0.8333, 0.1027], ["Si", 0.6667, 1.0, 0.1027], ["Si", 0.8333, 0.3333, 0.1027], ["Si", 0.0, 0.6667, 0.1027], ["Si", 0.0, 0.1667, 0.1027], ["C", 0.1667, 0.6667, 0.1155], ["C", 0.3333, 0.0, 0.1155], ["C", 0.1667, 0.1667, 0.1155], ["C", 0.3333, 0.5, 0.1155], ["C", 0.5, 0.8333, 0.1155], ["C", 0.5, 0.3333, 0.1155], ["C", 0.6667, 0.6667, 0.1155], ["C", 0.8333, 0.0, 0.1155], ["C", 0.6667, 0.1667, 0.1155], ["C", 0.8333, 0.5, 0.1155], ["C", 0.0, 0.8333, 0.1155], ["C", 0.0, 0.3333, 0.1155], ["Si", 0.1667, 0.6667, 0.154], ["Si", 0.3333, 0.0, 0.154], ["Si", 0.1667, 0.1667, 0.154], ["Si", 0.3333, 0.5, 0.154], ["Si", 0.5, 0.8333, 0.154], ["Si", 0.5, 0.3333, 0.154], ["Si", 0.6667, 0.6667, 0.154], ["Si", 0.8333, 0.0, 0.154], ["Si", 0.6667, 0.1667, 0.154], ["Si", 0.8333, 0.5, 0.154], ["Si", 0.0, 0.8333, 0.154], ["Si", 0.0, 0.3333, 0.154], ["C", 1.0, 0.5, 0.1667], ["C", 0.1667, 0.8333, 0.1667], ["C", 0.0, 0.0, 0.1667], ["C", 0.1667, 0.3333, 0.1667], ["C", 0.3333, 0.6667, 0.1667], ["C", 0.3333, 0.1667, 0.1667], ["C", 0.5, 0.5, 0.1667], ["C", 0.6667, 0.8333, 0.1667], ["C", 0.5, 1.0, 0.1667], ["C", 0.6667, 0.3333, 0.1667], ["C", 0.8333, 0.6667, 0.1667], ["C", 0.8333, 0.1667, 0.1667], ["Si", 1.0, 0.5, 0.2054], ["Si", 0.1667, 0.8333, 0.2054], ["Si", 0.0, 0.0, 0.2054], ["Si", 0.1667, 0.3333, 0.2054], ["Si", 0.3333, 0.6667, 0.2054], ["Si", 0.3333, 0.1667, 0.2054], ["Si", 0.5, 0.5, 0.2054], ["Si", 0.6667, 0.8333, 0.2054], ["Si", 0.5, 1.0, 0.2054], ["Si", 0.6667, 0.3333, 0.2054], ["Si", 0.8333, 0.6667, 0.2054], ["Si", 0.8333, 0.1667, 0.2054], ["C", 0.1667, 0.6667, 0.2182], ["C", 0.3333, 0.0, 0.2182], ["C", 0.1667, 0.1667, 0.2182], ["C", 0.3333, 0.5, 0.2182], ["C", 0.5, 0.8333, 0.2182], ["C", 0.5, 0.3333, 0.2182], ["C", 0.6667, 0.6667, 0.2182], ["C", 0.8333, 0.0, 0.2182], ["C", 0.6667, 0.1667, 0.2182], ["C", 0.8333, 0.5, 0.2182], ["C", 0.0, 0.8333, 0.2182], ["C", 0.0, 0.3333, 0.2182], ["H", 0.1667, 0.6667, 0.24], ["H", 0.3333, 0.0, 0.24], ["H", 0.1667, 0.1667, 0.24], ["H", 0.3333, 0.5, 0.24], ["H", 0.5, 0.8333, 0.24], ["H", 0.5, 0.3333, 0.24], ["H", 0.6667, 0.6667, 0.24], ["H", 0.8333, 0.0, 0.24], ["H", 0.6667, 0.1667, 0.24], ["H", 0.8333, 0.5, 0.24], ["H", 0.0, 0.8333, 0.24], ["H", 0.0, 0.3333, 0.24], ["O", 0.8318, 0.6592, 0.9679], ["Sr", 0.1848, 0.411, 0.7469], ["O", 0.8442, 0.1829, 0.5956], ["O", 0.2756, 0.7116, 0.907], ["Sr", 0.65, 0.3588, 0.6935], ["O", 0.6366, 0.0033, 0.7799], ["Sr", 0.4212, 0.6202, 0.8233], ["O", 0.3178, 0.3644, 0.7164], ["O", 0.3589, 0.7024, 0.7299], ["O", 0.7119, 0.4202, 0.8701], ["O", 0.9262, 0.5539, 0.8217], ["Sr", 0.9435, 0.7863, 0.8191], ["O", 0.314, 0.734, 0.7841], ["O", 0.734, 0.0818, 0.8562], ["Sr", 0.3232, 0.2865, 0.9347], ["Sr", 0.9879, 0.0369, 0.7518], ["O", 0.8622, 0.6775, 0.5906], ["O", 0.9927, 0.2364, 0.7803], ["O", 0.5031, 0.5142, 0.5934], ["Sr", 0.6876, 0.55, 0.6255], ["O", 0.3527, 0.8363, 0.6624], ["O", 0.6672, 0.9701, 0.9078], ["O", 0.5469, 0.3111, 0.6502], ["Si", 0.8203, 0.5159, 0.9549], ["O", 0.8941, 0.0583, 0.6715], ["O", 0.3448, 0.1523, 0.5931], ["Si", 0.8341, 0.0997, 0.6987], ["Sr", 0.0204, 0.2452, 0.8691], ["Sr", 0.9756, 0.5596, 0.8713], ["O", 0.1596, 0.3226, 0.9651], ["Sr", 0.8104, 0.7778, 0.6906], ["O", 0.4266, 0.1331, 0.721], ["Sr", 0.1084, 0.6496, 0.6787], ["Sr", 0.78, 0.2128, 0.753], ["O", 0.1271, 0.9872, 0.7163], ["Si", 0.6638, 0.4515, 0.8992], ["Sr", 0.0758, 0.4875, 0.8015], ["O", 0.2744, 0.8841, 0.7447], ["Sr", 0.4756, 0.7431, 0.624], ["Sr", 0.8667, 0.6199, 0.7462], ["O", 0.3106, 0.6738, 0.9658], ["Sr", 0.4813, 0.3721, 0.7502], ["O", 0.6879, 0.3645, 0.967], ["Sr", 0.9085, 0.0491, 0.9374], ["Sr", 0.824, 0.0346, 0.8119], ["O", 0.0296, 0.9783, 0.9672], ["Sr", 0.242, 0.2422, 0.8106], ["O", 0.4883, 0.9802, 0.5951], ["O", 0.639, 0.6069, 0.7246], ["O", 0.9714, 0.52, 0.9658], ["Si", 0.0022, 0.6708, 0.6021], ["O", 0.1721, 0.3162, 0.5918], ["O", 0.0221, 0.9917, 0.5927], ["O", 0.9563, 0.367, 0.8995], ["Sr", 0.6571, 0.169, 0.9345], ["Sr", 0.0921, 0.4271, 0.6189], ["Si", 0.259, 0.7256, 0.7527], ["O", 0.1963, 0.4249, 0.836], ["O", 0.4907, 0.5076, 0.964], ["Sr", 0.6003, 0.7621, 0.7573], ["O", 0.3335, 0.983, 0.9002], ["O", 0.8348, 0.184, 0.9655], ["O", 0.3919, 0.4788, 0.7828], ["Sr", 0.2928, 0.9552, 0.6235], ["O", 0.8415, 0.825, 0.7778], ["O", 0.8821, 0.5896, 0.697], ["Sr", 0.648, 0.1926, 0.6204], ["O", 0.6896, 0.8512, 0.9657], ["Sr", 0.35, 0.3268, 0.6217], ["O", 0.467, 0.8903, 0.8678], ["Sr", 0.4839, 0.9488, 0.7024], ["O", 0.1894, 0.7977, 0.8612], ["O", 0.5353, 0.3024, 0.9106], ["O", 0.6326, 0.6957, 0.6567], ["Sr", 0.5273, 0.1627, 0.8668], ["Si", 0.3102, 0.8358, 0.8845], ["Sr", 0.8589, 0.9935, 0.6205], ["O", 0.0104, 0.669, 0.6346], ["O", 0.8021, 0.5172, 0.922], ["Si", 0.6394, 0.9437, 0.8756], ["O", 0.8768, 0.7528, 0.8701], ["Si", 0.269, 0.0342, 0.7352], ["O", 0.989, 0.5234, 0.5896], ["Sr", 0.161, 0.2098, 0.6852], ["O", 0.7274, 0.1677, 0.6943], ["O", 0.9756, 0.2127, 0.7172], ["Sr", 0.1208, 0.4752, 0.9342], ["Sr", 0.4372, 0.579, 0.6904], ["O", 0.3422, 0.1428, 0.9668], ["O", 0.4955, 0.9923, 0.9658], ["O", 0.2923, 0.6369, 0.5925], ["Sr", 0.5126, 0.7191, 0.9353], ["O", 0.6207, 0.58, 0.8935], ["O", 0.7093, 0.3852, 0.7649], ["Sr", 0.1096, 0.9767, 0.8758], ["O", 0.6791, 0.3672, 0.592], ["O", 0.0935, 0.5922, 0.7507], ["Si", 0.7052, 0.6837, 0.8661], ["O", 0.4462, 0.1903, 0.824], ["Sr", 0.4213, 0.0047, 0.7924], ["Sr", 0.6718, 0.4202, 0.8149], ["O", 0.6706, 0.8314, 0.5934], ["O", 0.7426, 0.9531, 0.718], ["O", 0.6504, 0.615, 0.8361], ["O", 0.2559, 0.1048, 0.7641], ["O", 0.1113, 0.1553, 0.904], ["O", 0.2386, 0.4312, 0.6574], ["Sr", 0.2627, 0.899, 0.9475], ["O", 0.6513, 0.8039, 0.8659], ["O", 0.146, 0.8071, 0.5894], ["O", 0.0382, 0.0427, 0.8337]]}, "definitions": "The barrier for holes is the channel's valence edge less the insulator's, and that for electrons is the insulator's conduction edge less the channel's. By our own rule, the glass's valence edge passes over one filled level for every 20 anions, which in oxides usually puts it 0.2 to 0.7 eV under the highest, and with nitrogen can put it further. Its conduction edge passes over up to as many empty levels that are spread over fewer than ten atoms.", "run_times": ["r²SCAN and HSE06 on the channel's crystal (8 atoms): 8 s on 16 vCPUs (Intel Xeon).", "melt, quench and vibrations of the glass with PET-MAD, 6 runs (99 atoms): 1,245 to 2,985 s each on 4 vCPUs (AMD EPYC).", "r²SCAN relaxation of the glass in the DFT code, 6 runs (99 atoms): 154 to 745 s each on 16 vCPUs (AMD EPYC, Intel Xeon).", "levels of the glass in the DFT code, once with HSE06 and twice with dielectric-dependent PBE0, 6 runs (99 atoms): 181 to 401 s each on 16 vCPUs (AMD EPYC, Intel Xeon).", "melt and quench of the insulator on the channel with PET-MAD, 10 runs (279 atoms): 828 to 8,291 s each on 16 vCPUs (AMD EPYC, Intel Xeon).", "r²SCAN relaxation of the stack in the DFT code, 10 runs (375 atoms): 219 to 902 s each on 16 vCPUs (AMD EPYC, Intel Xeon)."]}